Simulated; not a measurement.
{"material": "amorphous La₃₉Ti₃₇Si₂₄ oxide", "nominal_atomic_percent": {"La": 13.9, "O": 64.35, "Si": 8.56, "Ti": 13.19}, "how_its_cells_were_made": "The learned potential PET-MAD-S 1.6 cooled 6 melts of about 100 atoms (starting temperature 3900 to 4300 K) at 85 to 94 K/ps, with its pressure corrected to DFT's, to 45% of their starting temperature, and then to 300 K in a few ps. VASP, in r²SCAN+rVV10 without spin, then relaxed each glass's atoms and volume at 0 K. Springs kept the hot anions from pairing. So fast a quench leaves more disorder than a real glass has, and the composition may really crystallise or unmix.", "cell": "Number 1 of 6. One cell's values scatter about the glass's.", "atoms_in_the_cell": {"La": 14, "O": 65, "Si": 9, "Ti": 13}, "structure": {"method": "A learned potential's quench, last relaxed in r²SCAN+rVV10 by our DFT code.", "cubic_cell_side_angstrom": 11.101, "positions_angstrom": {"La": [[4.78, 4.14, 4.42], [6.63, 2.18, 7.47], [9.98, 4.11, 8.17], [1.57, 10.1, 1.3], [9.38, 7.86, 0.16], [4.22, 7.76, 9.73], [5.85, 9.68, 5.58], [2.33, 1.59, 7.75], [0.72, 6.53, 3.25], [3.98, 2.11, 11.06], [0.98, 2.41, 3.81], [8.08, 0.98, 10.74], [9.14, 7.34, 6.19], [9.4, 9.69, 3.41]], "O": [[5.74, 1.11, 9.79], [7.6, 8.96, 7.13], [7.97, 3.35, 4.1], [10.66, 6.5, 9.39], [6.44, 10.55, 3.32], [4.32, 6.44, 0.57], [0.66, 9.08, 9.99], [10.37, 7.82, 4.31], [7.91, 5.55, 10.57], [9.91, 1.62, 3.89], [2.38, 1.2, 2.22], [2.37, 8.17, 4.99], [1.89, 6.73, 10.08], [2.16, 8.06, 2.2], [1.98, 10.45, 6.18], [8.2, 7.67, 2.13], [0.21, 1.26, 6.09], [0.98, 10.24, 3.74], [0.27, 0.07, 8.39], [10.5, 9.3, 1.53], [4.16, 9.08, 0.77], [3.51, 6.21, 8.19], [10.01, 2.26, 9.72], [4.81, 0.51, 1.59], [4.88, 0.48, 7.29], [9.31, 9.93, 9.79], [7.55, 0.77, 5.14], [4.15, 3.23, 8.52], [5.59, 9.64, 8.91], [5.59, 1.89, 3.79], [0.02, 0.34, 11.01], [3.67, 5.93, 2.99], [10.92, 8.7, 7.43], [9.68, 10.45, 5.8], [7.02, 10.06, 0.5], [8.9, 2.41, 6.89], [3.63, 10.43, 4.09], [7.93, 1.28, 2.37], [7.92, 5.94, 4.52], [3.31, 5.14, 6.1], [0.48, 4.3, 10.41], [7.54, 8.42, 4.59], [7.57, 3.22, 9.43], [2.55, 8.42, 7.95], [6.19, 5.41, 2.66], [4.0, 3.47, 2.02], [5.78, 3.98, 0.11], [1.29, 4.63, 4.68], [5.78, 4.21, 6.52], [1.13, 6.35, 6.85], [5.46, 8.22, 2.85], [1.24, 3.69, 7.22], [8.23, 3.33, 0.86], [7.71, 0.26, 8.46], [8.31, 5.87, 7.96], [3.4, 0.08, 9.45], [0.04, 6.36, 0.91], [7.47, 7.83, 9.64], [4.79, 7.74, 6.26], [3.19, 2.15, 4.62], [5.82, 5.85, 8.96], [1.86, 2.11, 10.09], [10.76, 2.53, 1.6], [9.92, 4.51, 3.2], [9.75, 4.84, 5.84]], "Si": [[1.64, 4.9, 6.24], [8.88, 4.64, 4.5], [6.93, 0.99, 3.63], [7.36, 6.28, 9.17], [7.35, 4.03, 10.8], [10.88, 10.44, 9.76], [0.59, 5.89, 10.57], [2.21, 9.77, 4.69], [4.9, 0.02, 8.87]], "Ti": [[3.86, 1.05, 3.28], [7.54, 9.59, 8.73], [9.46, 1.26, 5.64], [3.14, 7.26, 6.56], [3.86, 7.51, 2.08], [9.11, 2.87, 2.49], [4.61, 4.81, 7.82], [5.64, 9.96, 1.61], [4.9, 4.95, 1.5], [0.24, 2.42, 10.86], [0.18, 10.43, 6.69], [0.95, 7.73, 8.56], [7.05, 7.15, 3.31]]}}, "density": {"method": "The volume that VASP's r²SCAN+rVV10 gave after the learned potential's quench.", "known_error": "It was 4% from the measured density (root mean square) in 45 oxide glasses and dense films.", "g_per_cm3": 4.68}, "thermal_conductivity": {"method": "Calculated by the harmonic theory of Allen and Feldman, in r²SCAN+rVV10 without spin, by our plane-wave PAW DFT code. That relaxed the cell's atoms again at its volume, to 0.003 eV/Å, and found its force constants by perturbation theory, at 500 eV and Γ. They were interpolated to 4×4×4 wavevectors, with the long-ranged forces of the Born charges. A mode's diffusivity sums its couplings to the others by the heat flux, and we gave that sum's delta function a Gaussian's standard deviation of 1.1 meV, which is four spacings of the lower half of the modes. The modes have Bose–Einstein statistics, and the structure is frozen at every temperature. Anharmonicity, the long free paths of sound waves, any electrons' heat and a film's interfaces are left out.", "known_error": "It usually reads low, and it failed its check on films. For about 55 bulk oxide glasses at room temperature, it gave a median 0.8 of the measured value, and 0.65 to 1.1 for eight in ten. About a quarter of those were measured as diffusivities, which we multiplied by our own heat capacities. For 19 oxide and nitride films the median was 0.8 too, but that range was 0.5 to 1.6, and it predicted the changes between one laboratory's films no better than assuming none. In–Zn and In–Ga–Zn oxides read 0.45 to 0.75, and no oxide of Hf or Zr could be checked. Other temperatures are nearly unchecked, and the cold values can be much lower still, as Si₃N₄'s was at 100 K.", "at_300_k_w_per_m_k": 0.763, "along_x_y_and_z_at_300_k_w_per_m_k": [0.713, 0.859, 0.717], "by_temperature_w_per_m_k": {"100 K": 0.395, "150 K": 0.538, "200 K": 0.639, "250 K": 0.711, "300 K": 0.763, "400 K": 0.829, "500 K": 0.868, "600 K": 0.891}}, "dielectric_response": {"method": "Perturbation theory in r²SCAN+rVV10 by our DFT code, on a shifted 2×2×2 mesh, with the ions' part from the harmonic modes at Γ. One soft mode can dominate that part in a cell.", "known_error": "These weren't themselves checked against measurements. In 356 oxide cells both constants were a median 2% above those of a method in VASP, whose static constant erred by about 25% against measured oxides. That one was 1.6 to 1.8 times too high for five of nine films with much La or Zr, and only 0.4 to 0.6 of the four highest measured constants, those of Nb₂O₅, SrTa₂O₆, LaLuO₃ and a bismuth borate.", "electronic_dielectric_constant": 3.99, "static_dielectric_constant": 18.5, "mean_born_charges_e": {"La": 4.29, "O": -2.29, "Si": 3.39, "Ti": 4.46}}, "run_times": ["r²SCAN+rVV10 relaxation, perturbation theory with a field and Allen–Feldman sums in our DFT code (101 atoms): 597 s on 16 vCPUs (AMD EPYC)."]}